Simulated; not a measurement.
{"formula": "Sr(OH)Br", "space_group": "C2/m", "property": "elastic stiffness", "method": {"name": "r²SCAN, from the stresses under strains of about 1% with the atoms relaxed, at 0 K", "program": "dft", "known_error": "In our tests of r²SCAN on semiconductors and insulators without moments, the bulk modulus was typically 6% from the measured one (167 crystals), and the shear modulus 4%, mostly too high (57)."}, "notes": ["The constants are the independent ones, in Voigt's notation, with x along a and y in the plane of a and b.", "The first three moduli are a polycrystal's, as Hill's means of Reuss's and Voigt's bounds, and they give the sound speeds and the Debye temperature. The hydrostatic bulk modulus is a single crystal's, in the limit of zero pressure. The minimum conductivity is Cahill's estimate of what vibrations alone would carry in the same solid fully disordered, at high temperature, and isn't the crystal's.", "An elastically stable crystal can still have unstable vibrations.", "The remaining notes are on the crystal's structure and ground state.", "The gap in r²SCAN is typically 20 to 30% too narrow, by our tests."], "structure": {"cell": {"a": 11.072, "b": 4.3, "c": 7.292, "beta": 106.85}, "sites": [["Sr", "4i", 0.1999, 0, 0.2733], ["O", "4i", 0.3503, 0, 0.5986], ["H", "4i", 0.4402, 0, 0.618], ["Br", "4i", 0.1072, 0, 0.8191]], "relaxed_in": "r²SCAN", "starting_structure": "a calculated one from the Materials Project"}, "values": {"bulk_modulus_GPa": 28.4, "shear_modulus_GPa": 10.8, "young_modulus_GPa": 28.9, "poisson_ratio": 0.33, "elastically_stable": true, "elastic_constants_GPa": {"C11": 40.8, "C12": 16.1, "C13": 21.0, "C22": 58.5, "C23": 23.0, "C33": 41.8, "C44": 7.8, "C55": 12.9, "C66": 9.3, "C15": 4.7, "C25": 1.2, "C35": 1.3, "C46": 1.0}, "density_g_per_cm3": 3.69, "hydrostatic_bulk_modulus_GPa": 27.8, "bulk_modulus_bounds_GPa": [27.8, 29.0], "shear_modulus_bounds_GPa": [10.3, 11.4], "universal_anisotropy_index": 0.58, "bulk_over_shear_modulus": 2.62, "young_moduli_along_x_y_z_GPa": [28.6, 45.2, 26.8], "linear_compressibilities_along_x_y_z_per_TPa": [16.3, 8.28, 11.4], "longitudinal_sound_speed_km_per_s": 3.41, "transverse_sound_speed_km_per_s": 1.71, "mean_sound_speed_km_per_s": 1.92, "debye_temperature_K": 208, "minimum_lattice_thermal_conductivity_W_per_m_K": 0.5}, "ground_state": {"method": "r²SCAN", "program": "dft", "energy_above_hull_meV_per_atom": 0, "magnetic_order": "none"}, "run_times": {"this_property": ["r²SCAN relaxation in a fixed cell for the elastic constants, 9 runs (8 atoms, 120 k-points): from 7 s to 12 s (both of those: 5 steps) on 16 vCPUs (AMD EPYC), summing to 84 s."]}}